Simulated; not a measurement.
{"formula": "RhPd12Pt3", "space_group": "P4/mmm", "property": "magnetic ground state among collinear orders", "method": {"name": "r²SCAN", "program": "dft", "known_error": "On metals with no moment on V to Ni or in an f shell in our tests, it told rightly whether a magnet has a net moment or is an antiferromagnet in 4 of 7, gave moments to 7 of 18 that have no magnetic order, and made weak magnets' moments several times too large. Its competing phases and elements may have used any of our builds. Put on one zero, their energies agreed within 0.13 meV per atom in nine of ten, but about one magnetic run in fifty ended in another state."}, "notes": ["The moments are spins alone, and a site's is that within a sphere whose radius is about 0.4 of its atom's shortest bond.", "A label such as Pd1 counts that element's sites, in the structure's order.", "The values with spin–orbit coupling rest on a further run, with no atom moved and the spins started along c. All the others leave it out.", "The magnetic orders were compared without spin–orbit coupling, which is strong on Rh, and can change which is lowest.", "r²SCAN can give a metal moments that are too large, or that the real one lacks, and can choose the wrong order."], "caution": "Some of these results are doubtful; see the notes after them.", "structure": {"cell": {"a": 3.908, "c": 15.662}, "sites": [["Rh", "1a", 0, 0, 0], ["Pd", "1c", 0.5, 0.5, 0], ["Pd", "1d", 0.5, 0.5, 0.5], ["Pd", "2h", 0.5, 0.5, 0.2484], ["Pd", "4i", 0, 0.5, 0.1229], ["Pd", "4i", 0, 0.5, 0.3748], ["Pt", "1b", 0, 0, 0.5], ["Pt", "2g", 0, 0, 0.2498]], "relaxed_in": "r²SCAN", "starting_structure": "a calculated one from the Alexandria database"}, "values": {"magnetic_order": "ferromagnetic", "kind_of_order_is_decided_in_this_method": true, "net_moment_μB_per_formula_unit": 6.82, "magnetisation_T": 0.33, "site_moments_μB": {"Rh": 1.28, "Pd1": 0.5, "Pd2": 0.35, "Pd3": 0.36, "Pd4": 0.42, "Pd5": 0.35, "Pt1": 0.41, "Pt2": 0.36}, "spin_polarisation_at_fermi_level_percent": -38, "with_spin_orbit": {"sizes_of_spin_moments_μB": {"Rh": 1.26, "Pd": {"from": 0.24, "to": 0.47}, "Pt": 0.25}, "net_spin_moment_μB_per_formula_unit": 5.61}, "without_it_on_the_same_k_points": {"sizes_of_spin_moments_μB": {"Rh": 1.32, "Pd": {"from": 0.36, "to": 0.51}, "Pt": 0.38}, "net_spin_moment_μB_per_formula_unit": 6.93}, "list_of_orders": [{"order": "parallel spins", "energy_meV_per_magnetic_atom": 0}, {"order": "spins opposed in none of the Rh–Rh pairs at 3.91 Å and all at 15.62 Å", "energy_meV_per_magnetic_atom": 25}, {"order": "spins opposed in half of the Rh–Rh pairs at 3.91 Å and all at 15.62 Å (0.6 μB on Rh and no moment on Pd)", "energy_meV_per_magnetic_atom": 145}, {"order": "spins opposed in half of the Rh–Rh pairs at 3.91 Å and none at 15.62 Å (0.6 μB on Rh and no moment on Pd)", "energy_meV_per_magnetic_atom": 147}]}, "ground_state": {"method": "r²SCAN", "program": "dft", "energy_above_hull_meV_per_atom": 22}, "notes_on_the_results": {"notes": ["By their coarse meshes of k-points, the list's energies can be several meV off.", "The polarisation is averaged over about 0.1 eV, and is negative since it favours the minority spin.", "This is the lowest state found from 12 collinear starts. The list's distances and energies, per Rh, are from rougher runs with fewer k-points, on the structure relaxed from parallel spins. With the two compared states relaxed and with the full k-points, the best other state lies 43 meV per Rh higher. Most of the moment lies outside the spheres of the atoms that count as magnetic, so these energies aren't couplings between those atoms' spins. The list leaves out further states, from +171 up."]}}